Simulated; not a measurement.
{"formula": "Y3Fe4Si4", "space_group": "I-43m", "property": "relaxed structure and formation energy", "method": {"name": "r²SCAN", "program": "dft", "known_error": "On magnetic metals in our tests, it missed measured formation enthalpies by 0.08 eV per atom and volumes by 2% on average. Its competing phases and elements may have used any of our builds. Put on one zero, their energies agreed within 0.13 meV per atom in nine of ten, but about one magnetic run in fifty ended in another state."}, "notes": ["A learned potential took the relaxation's first steps, and DFT finished it. No distortion of lower symmetry was looked for, except any that an order of spins or orbitals brings, so the crystal may be unstable against one.", "The hull is built from a list of measured and predicted phases of these elements, in the same method. Most of those were relaxed by a learned potential and then loosely by DFT, which in a few left the potential's cell as it was.", "In our tests the cohesive energies of 22 transition metals missed by 0.4 eV per atom on average, and a compound carries its elements' errors in proportion.", "The states at the Fermi level are averaged over about 0.1 eV.", "The formation energy is relative to hcp Y (ferromagnetic in r²SCAN, unlike the real metal; the moments lower that metal by about 40 meV per Y atom), ferromagnetic bcc Fe and diamond Si.", "Our list of phases has no other structure of this formula, so none was compared.", "r²SCAN puts the magnetic metals Cr, Fe and Co too low in energy beside many of their compounds, so one that has been made can seem unstable, most of all where that element is among its competing phases. In our tests, the formation energies of CoSb, Co₂P, Zr₂Co, HfCo₂, FeGe, FeSi and Cr₃Si lay about 0.1 to 0.2 eV per atom above measured ones, but those of Pt's alloys with Cr or Fe (CrPt₃, FePt, FePt₃ and Fe₃Pt) lay about as far below.", "r²SCAN can give a metal moments that are too large, or that the real one lacks, and can choose the wrong order."], "structure": {"cell": {"a": 7.214}, "sites": [["Y", "6b", 0, 0.5, 0.5], ["Fe", "8c", 0.1294, 0.1294, 0.1294], ["Si", "8c", 0.3095, 0.3095, 0.3095]], "relaxed_in": "r²SCAN", "before_relaxation": {"source": "a calculated one from the Alexandria database", "space_group": "I-43m", "cell": {"a": 7.116}, "sites": [["Y", "6b", 0, 0.5, 0.5], ["Fe", "8c", 0.1282, 0.1282, 0.1282], ["Si", "8c", 0.3103, 0.3103, 0.3103]]}}, "values": {"formation_energy_eV_per_atom": -0.477, "energy_above_hull_meV_per_atom": 118, "cohesive_energy_eV_per_atom": 4.99, "band_gap_eV": 0.0, "states_at_fermi_level_per_eV_per_atom": 0.7, "unenhanced_sommerfeld_coefficient_mJ_per_K2_per_mol_of_atoms": 1.64, "density_g_per_cm3": 5.33, "volume_Å3_per_atom": 17.07, "magnetic_order": "antiferromagnetic", "kind_of_order_is_decided_in_this_method": true, "net_moment_μB_per_formula_unit": 0.0, "dimensions_of_bonding": 3, "is_polar": false, "nearest_neighbours_Å": {"Fe–Si": 2.25, "Y–Si": 2.96}, "neighbours": {"Y": "8 Si (4 at 2.96 and 4 at 3.44 Å), 4 Fe at 2.98 Å and 4 Y at 3.61 Å", "Fe": "4 Si (1 at 2.25 and 3 at 2.39 Å), 3 Fe at 2.64 Å and 3 Y at 2.98 Å", "Si": "4 Fe (1 at 2.25 and 3 at 2.39 Å) and 6 Y (3 at 2.96 and 3 at 3.44 Å)"}, "shortest_distances_of_other_pairs_Å": {"Si–Si": 3.81}, "lowest_mixture_of_other_formulas": [{"formula": "YFe3Si2", "space_group": "P6_3/mmc", "share_of_atoms": 0.545, "formation_energy_eV_per_atom": -0.491, "structure_is_from": "Alexandria"}, {"formula": "YSi", "space_group": "Cmcm", "share_of_atoms": 0.364, "formation_energy_eV_per_atom": -0.9, "structure_is_from": "the Materials Project"}, {"formula": "Fe", "share_of_atoms": 0.091}], "energy_above_that_mixture_meV_per_atom": 118}, "run_times": {"relaxation_and_ground_state": ["The learned potential PET-OMat, first guess at the structure, which DFT may not use (11 atoms): 13 s on 4 vCPUs (AMD EPYC).", "r²SCAN single point, 15 runs: from 8 s (11 atoms, 6×6×6 k-mesh, light settings) to 31 s (11 atoms, 6×6×6 k-mesh, spin-polarised, light settings) on 4 vCPUs (AMD EPYC), summing to 5.5 min.", "r²SCAN single point, 10 runs (spin-polarised): from 15 s (22 atoms, 108 k-points, light settings) to 29 s (11 atoms, 8×8×8 k-mesh) on 16 vCPUs (AMD EPYC), summing to 3.5 min.", "r²SCAN relaxation, 5 runs (spin-polarised): from 16 s to 21 s (both of those: 11 atoms, 6×6×6 k-mesh, 6 steps) on 16 vCPUs (AMD EPYC), summing to 89 s.", "r²SCAN single point with band energies (22 atoms, 256 k-points, bands at 51 k-points, spin-polarised): 25 s on 16 vCPUs (AMD EPYC).", "Together these used 1.8 vCPU-hours."]}}